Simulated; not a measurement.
{"formula": "CuInTiS4", "space_group": "Imma", "property": "electric field gradients and quadrupole couplings", "method": {"name": "r²SCAN", "program": "dft", "known_error": "In our tests on 74 crystals, 83 quadrupole couplings of various elements lay typically 10% from the measured ones, and within 25% four times in five, though small ones can be far off."}, "notes": ["The gradients are for atoms at rest. Vzz is the tensor's principal value of largest size. A coupling is the size of eQVzz/h, for the isotope's tabulated quadrupole moment Q (Stone, IAEA, INDC(NDS)-0833, 2021). A site's number counts its element's sites in the structure's order.", "Spin–orbit coupling is left out, which can move the gradients at and beside In. In our tests it moved some heavy elements' by next to nothing, and Bi's in Bi₂Se₃ by over half.", "The remaining notes are on the crystal's structure and ground state.", "r²SCAN puts Cu's and Ag's filled d levels too high, so such a compound's gap is typically 0.6 to 1.1 eV too narrow, and can close."], "caution": "Some of these results are doubtful; see the notes after them.", "structure": {"cell": {"a": 7.103, "b": 7.314, "c": 10.467}, "sites": [["Cu", "4e", 0, 0.25, 0.6247], ["In", "4a", 0, 0, 0], ["Ti", "4c", 0.25, 0.25, 0.25], ["S", "8h", 0, 0.0166, 0.2562], ["S", "8i", 0.2483, 0.25, 0.4859]], "relaxed_in": "r²SCAN", "starting_structure": "a calculated one from the Alexandria database"}, "values": {"sites": {"Cu": {"Vzz_1e21_V_per_m2": -0.97, "asymmetry": 0.99, "isotope": "63Cu", "quadrupole_coupling_size_MHz": 5.14, "highest_NQR_line_MHz": 2.96}, "In": {"Vzz_1e21_V_per_m2": 7.95, "asymmetry": 0.09, "isotope": "115In", "quadrupole_coupling_size_MHz": 148, "highest_NQR_line_MHz": 24.7}, "Ti": {"Vzz_1e21_V_per_m2": 0.85, "asymmetry": 0.27, "isotope": "49Ti", "quadrupole_coupling_size_MHz": 5.08, "highest_NQR_line_MHz": 1.08}, "S1": {"Vzz_1e21_V_per_m2": 2.06, "asymmetry": 0.41, "isotope": "33S", "quadrupole_coupling_size_MHz": 3.45, "highest_NQR_line_MHz": 1.77}, "S2": {"Vzz_1e21_V_per_m2": -2.53, "asymmetry": 0.18, "isotope": "33S", "quadrupole_coupling_size_MHz": 4.25, "highest_NQR_line_MHz": 2.14}}}, "ground_state": {"method": "r²SCAN", "program": "dft", "energy_above_hull_meV_per_atom": 25, "magnetic_order": "none"}, "notes_on_the_results": {"notes": ["By Löwdin's projections, Cu's d orbitals hold 9.73 electrons, and dxy + dx²−y² − (dxz + dyz)/2 − dz² is −0.03, with z along the axis of Vzz. These counts move charge from anions to cations, so they compare only between sites with like neighbours, and to about 0.03 electron. A positive imbalance makes Vzz more positive, but uneven p orbitals, which aren't counted, often outweigh it.", "At In, Ti, S1 and S2, a coarser mesh of k-points may change the gradient by up to a quarter, or by 0.04 × 10²¹ V/m² where it is small.", "Where the asymmetry is near 1, Vzz's sign and axis say little."]}, "run_times": {"this_property": ["r²SCAN single point with electric field gradients, 2 runs (14 atoms): 11 s (7×7×7 k-mesh) and 19 s (9×9×9 k-mesh) on 16 vCPUs (AMD EPYC).", "r²SCAN single point (14 atoms, 7×7×7 k-mesh): 14 s on 16 vCPUs (AMD EPYC).", "Together these used 12 vCPU-minutes."]}}